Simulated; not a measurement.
{"formula": "HgIn2PaI6", "space_group": "R3", "property": "magnetic ground state among collinear orders", "method": {"name": "r²SCAN+rVV10", "program": "dft", "known_error": "On compounds of Ce, Yb and the actinides in our tests, it told rightly whether a magnet has a net moment or is an antiferromagnet in 29 of 41, and gave moments to 30 of 43 that have no magnetic order. Its competing phases and elements may have used any of our builds. Put on one zero, their energies agreed within 0.13 meV per atom in nine of ten, but about one magnetic run in fifty ended in another state."}, "notes": ["The moments are spins alone, and a site's is that within a sphere whose radius is about 0.4 of its atom's shortest bond.", "The values with spin–orbit coupling rest on a further run, with no atom moved and the spins started along c. All the others leave it out.", "Few compounds of Pa have been made, so a missing competing phase is likelier than usual.", "A partly filled 5f shell has several states in r²SCAN, and a calculation can end in one that is up to 0.1 eV per atom above the lowest, with another gap and another ranking of the magnetic orders.", "The moments on protactinium are the spins alone, without the orbital moment, which opposes the spin and is usually as large or larger. The real moments on protactinium, and their order, may be quite different, or they may vanish.", "r²SCAN puts the filled 5f levels of protactinium too high and the empty ones too low, so the real gap may be much wider than r²SCAN's, as it was by 1.5 to 2 eV in our tests of three dioxides.", "With spin–orbit coupling a gap in r²SCAN+rVV10 is usually too narrow, so it needn't be nearer the real one than the gap without."], "caution": "Some of these results are doubtful; see the notes after them.", "structure": {"cell": {"a": 8.22, "c": 23.774}, "sites": [["Hg", "3a", 0, 0, 0], ["In", "3a", 0, 0, 0.1405], ["In", "3a", 0, 0, 0.6695], ["Pa", "3a", 0, 0, 0.4989], ["I", "9b", 0.0508, 0.3208, 0.4248], ["I", "9b", 0.0535, 0.7159, 0.2373]], "relaxed_in": "r²SCAN+rVV10", "starting_structure": "a calculated one from the Alexandria database"}, "values": {"magnetic_order": "ferromagnetic", "kind_of_order_is_decided_in_this_method": false, "net_moment_μB_per_formula_unit": 1.0, "magnetisation_T": 0.025, "site_moments_μB": {"Pa": 1.04}, "with_spin_orbit": {"sizes_of_spin_moments_μB": {"Pa": 0.95}, "net_spin_moment_μB_per_formula_unit": 0.94}, "without_it_on_the_same_k_points": {"sizes_of_spin_moments_μB": {"Pa": 1.04}, "net_spin_moment_μB_per_formula_unit": 1.0}, "list_of_orders": [{"order": "parallel spins", "energy_meV_per_magnetic_atom": 0}, {"order": "spins opposed in 2/3 of the Pa–Pa pairs at 8.22 Å and 1/3 at 9.24 Å", "energy_meV_per_magnetic_atom": 0.1}, {"order": "spins opposed in 2/3 of the Pa–Pa pairs at 8.22 Å and 2/3 at 9.24 Å", "energy_meV_per_magnetic_atom": 0.3}, {"order": "spins opposed in none of the Pa–Pa pairs at 8.22 Å and all at 9.24 Å", "energy_meV_per_magnetic_atom": 0.6}]}, "ground_state": {"method": "r²SCAN+rVV10", "program": "dft", "energy_above_hull_meV_per_atom": 91}, "notes_on_the_results": {"notes": ["By their coarse meshes of k-points, the list's energies can be several meV off.", "The magnetic order is undecided, since the lowest states are too close to rank with confidence. One of them has opposed spins and no net moment, and the values are for another. The spins lie 8.2 Å or more apart and hardly couple, so they would be paramagnetic at all but the lowest temperatures.", "This is the lowest state found from five collinear starts. The list's distances and energies, per Pa, are from rougher runs with fewer k-points, on the structure relaxed from parallel spins. With the full k-points, and relaxed only where that promised a gain, the best other state lies 0.1 meV per Pa higher. The list leaves out the state without moments, which lies at +607."]}}